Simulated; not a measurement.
{"formula": "La9Rh4Ir2", "space_group": "P-3c1", "property": "relaxed structure and formation energy", "method": {"name": "r²SCAN", "program": "our DFT code", "known_error": "On alloys and other crystals with few anions or none in our tests, it missed measured formation enthalpies by 0.05 eV per atom and volumes by 1.5% on average. Its competing phases and elements may have used any of our builds. Put on one zero, their energies agreed within 0.13 meV per atom in nine of ten, but about one magnetic run in fifty ended in another state."}, "notes": ["A learned potential took the relaxation's first steps, and DFT finished it. No distortion of lower symmetry was looked for, except any that an order of spins or orbitals brings, so the crystal may be unstable against one.", "The values with spin–orbit coupling rest on a further run, with no atom moved. All the others leave it out. In our tests on six compounds, our DFT code and VASP differed by 0.01 eV per atom on average in the coupling's effect on the formation energy.", "The hull is built from a list of measured and predicted phases of these elements, in the same method. Most of those were relaxed by a learned potential and then loosely by DFT, which in a few left the potential's cell as it was.", "In our tests the cohesive energies of 22 transition metals missed by 0.4 eV per atom on average, and a compound carries its elements' errors in proportion.", "The states at the Fermi level are averaged over about 0.1 eV.", "A label such as La1 counts that element's sites, in the structure's order.", "The formation energy is relative to double hcp La, fcc Rh and fcc Ir.", "Our list of phases has no other structure of this formula, so none was compared."], "structure": {"cell": {"a": 7.198, "c": 19.83}, "sites": [["La", "6f", 0.332, 0, 0.25], ["La", "12g", 0.0002, 0.3318, 0.5834], ["Rh", "4d", "1/3", "2/3", 0.3367], ["Rh", "4d", "1/3", "2/3", 0.4971], ["Ir", "4c", 0, 0, 0.1671]], "relaxed_in": "r²SCAN", "before_relaxation": {"source": "a calculated one from the Alexandria database", "space_group": "P-3c1", "cell": {"a": 7.197, "c": 19.94}, "sites": [["La", "6f", 0.3347, 0, 0.25], ["La", "12g", 0.0032, 0.3325, 0.5836], ["Rh", "4d", "1/3", "2/3", 0.337], ["Rh", "4d", "1/3", "2/3", 0.4967], ["Ir", "4c", 0, 0, 0.1681]]}}, "values": {"formation_energy_eV_per_atom": -0.698, "energy_above_hull_meV_per_atom": 27, "cohesive_energy_eV_per_atom": 5.46, "band_gap_eV": 0.0, "states_at_fermi_level_per_eV_per_atom": 0.48, "unenhanced_sommerfeld_coefficient_mJ_per_K2_per_mol_of_atoms": 1.14, "density_g_per_cm3": 7.64, "volume_Å3_per_atom": 29.66, "magnetic_order": "none", "formation_energy_with_spin_orbit_eV_per_atom": -0.684, "band_gap_with_spin_orbit_eV": 0.0, "states_at_fermi_level_with_spin_orbit_per_eV_per_atom": 0.5, "dimensions_of_bonding": 3, "is_polar": false, "nearest_neighbours_Å": {"La–Rh": 2.88, "La–Ir": 2.9}, "neighbours": {"La1": "2 Ir at 2.90 Å and 2 Rh at 2.96 Å", "La2": "3 Rh (1 at 2.88, 1 at 2.89 and 1 at 2.95 Å) and 1 Ir at 2.91 Å", "Rh1": "6 La (3 at 2.88 and 3 at 2.96 Å) and 1 Rh at 3.18 Å", "Rh2": "6 La (3 at 2.89 and 3 at 2.95 Å) and 1 Rh at 3.18 Å", "Ir": "6 La (3 at 2.90 and 3 at 2.91 Å) and 1 Ir at 3.29 Å"}, "lowest_mixture_of_other_formulas": [{"formula": "La4Rh3", "space_group": "I-43d", "share_of_atoms": 0.467, "formation_energy_eV_per_atom": -0.736, "structure_is_from": "the Materials Project"}, {"formula": "La2Ir", "space_group": "Pnma", "share_of_atoms": 0.4, "formation_energy_eV_per_atom": -0.685, "structure_is_from": "Alexandria"}, {"formula": "LaRh", "space_group": "P6_3/mmc", "share_of_atoms": 0.133, "formation_energy_eV_per_atom": -0.812, "structure_is_from": "Alexandria"}], "energy_above_that_mixture_meV_per_atom": 27}, "notes_on_the_results": {"notes": ["No lower state came from starting with parallel spins."]}, "run_times": {"relaxation_and_ground_state": ["The learned potential PET-MAD, first guess at the structure, which DFT may not use (30 atoms): 19 s on 4 vCPUs (Intel Xeon).", "Our DFT code, r²SCAN single point, 5 runs (30 atoms): from 14 s (50 k-points, light settings) to 78 s (36 k-points, spin-polarised) on 16 vCPUs (Intel Xeon), summing to 3.2 min.", "Our DFT code, r²SCAN relaxation (30 atoms, 54 k-points, 5 steps): 35 s on 16 vCPUs (Intel Xeon).", "Our DFT code, r²SCAN single point with band energies (30 atoms, 72 k-points, bands at 51 k-points): 90 s on 16 vCPUs (Intel Xeon).", "Our DFT code, r²SCAN single point with density of states (30 atoms, 36 k-points, 288-point k-mesh for the density of states): 61 s on 16 vCPUs (Intel Xeon).", "Our DFT code, r²SCAN+SOC single point with density of states (30 atoms, 36 k-points, 288-point k-mesh for the density of states): 3.1 min on 16 vCPUs (Intel Xeon).", "Together these used 2.5 vCPU-hours."]}}